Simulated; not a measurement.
{"formula": "Mn(CO3)2", "space_group": "P2_1/c", "property": "electric field gradients and quadrupole couplings", "method": {"name": "r²SCAN+U (U = 1.7 eV on Mn)", "program": "dft", "known_error": "In our tests on 74 crystals, none a known magnet or with a U, 83 quadrupole couplings lay typically 10% from the measured ones, but small ones can be far off, and in four salts with nearly degenerate d orbitals Fe's Mössbauer splittings were mostly 1.6 to 3 times too large."}, "notes": ["The gradients are for atoms at rest. Vzz is the tensor's principal value of largest size. A coupling is the size of eQVzz/h, for the isotope's tabulated quadrupole moment Q (Stone, IAEA, INDC(NDS)-0833, 2021). A site's number counts its element's sites in the structure's order.", "The gradients are those of the magnetic state, whose order, uneven filling of the orbitals or slight distortion can give a site a gradient or an asymmetry that the structure's symmetry forbids. Where it makes a site's atoms differ, the largest is given. An NQR line leaves out the hyperfine field of that order, which would split it.", "The remaining notes are on the crystal's structure and ground state.", "In our tests on oxides, the gap in r²SCAN with a U missed measured ones by 0.5 eV on average, and was about as often too wide as too narrow.", "r²SCAN+U can choose the wrong magnetic order, or give one to a crystal that really has none."], "caution": "Some of these results are doubtful; see the notes after them.", "structure": {"cell": {"a": 4.507, "b": 5.295, "c": 8.779, "beta": 120.33}, "sites": [["Mn", "2a", 0, 0, 0], ["C", "4e", 0.3509, 0.2444, 0.3473], ["O", "4e", 0.0764, 0.2696, 0.3541], ["O", "4e", 0.354, 0.7096, 0.5161], ["O", "4e", 0.3409, 0.1628, 0.208]], "relaxed_in": "r²SCAN+U (U = 1.7 eV on Mn)", "starting_structure": "a calculated one from the Open Quantum Materials Database"}, "values": {"sites": {"Mn": {"Vzz_1e21_V_per_m2": -0.47, "asymmetry": 0.96, "Vzz_axis": "at 20° to its shortest bond (to O)", "isotope": "55Mn", "quadrupole_coupling_size_MHz": 3.72, "highest_NQR_line_MHz": 0.991}, "C": {"Vzz_1e21_V_per_m2": 2.63, "asymmetry": 0.05}, "O1": {"Vzz_1e21_V_per_m2": 12.3, "asymmetry": 0.49, "isotope": "17O", "quadrupole_coupling_size_MHz": 7.59, "highest_NQR_line_MHz": 2.18}, "O2": {"Vzz_1e21_V_per_m2": 13.4, "asymmetry": 0.88, "isotope": "17O", "quadrupole_coupling_size_MHz": 8.27, "highest_NQR_line_MHz": 2.23}, "O3": {"Vzz_1e21_V_per_m2": 12.7, "asymmetry": 0.36, "isotope": "17O", "quadrupole_coupling_size_MHz": 7.89, "highest_NQR_line_MHz": 2.31}}}, "ground_state": {"method": "r²SCAN+U", "program": "dft", "energy_above_hull_meV_per_atom": 50, "magnetic_order": "ferromagnetic"}, "notes_on_the_results": {"notes": ["By Löwdin's projections, Mn's d orbitals hold 4.89 electrons, and dxy + dx²−y² − (dxz + dyz)/2 − dz² is 0.00, with z along the axis of Vzz. These counts move charge from anions to cations, so they compare only between sites with like neighbours, and to about 0.03 electron. A positive imbalance makes Vzz more positive, but uneven p orbitals, which aren't counted, often outweigh it.", "Where the asymmetry is near 1, Vzz's sign and axis say little."]}, "run_times": {"this_property": ["r²SCAN+U single point with electric field gradients (18 atoms, 224 k-points, spin-polarised): 22 s on 16 vCPUs (AMD EPYC).", "r²SCAN+U single point (18 atoms, 224 k-points, spin-polarised): 29 s on 16 vCPUs (AMD EPYC).", "Together these used 14 vCPU-minutes."]}}